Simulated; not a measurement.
{"formula": "Ti2AlN", "space_group": "P6_3/mmc", "property": "sound speeds, the Debye temperature, and rough estimates of the thermal conductivity", "method": {"name": "Christoffel's equation for sound, starting from the crystal as relaxed in r²SCAN", "program": "VASP 6.6.1", "run_in": "r²SCAN", "by_quantity": ["Debye temperature, longitudinal speed of sound, transverse speed of sound: r²SCAN, from the elastic constants"], "in_general": "The elastic constants, from strained cells in the ground state's own method, give the speeds and the Debye temperature. Cahill's model gives the conductivity of a glass, and Slack's formula a rough one for the crystal, with no scattering calculated and the anharmonicity guessed from Poisson's ratio. In our test on 51 measured crystals, with r²SCAN's elastic constants, Slack's was typically off by a factor of 2.6, either way. The ground state's own program gives the stresses. Our own scripts fit the elastic constants to them, and apply the published formulas."}, "values": {"longitudinal_sound_speed_of_a_polycrystal_in_km/s": 8.86, "shear_sound_speed_of_a_polycrystal_in_km/s": 5.47, "Debye_mean_of_the_sound_speeds_in_km/s": 6.03, "highest_sound_speed_in_any_direction_in_km/s": 8.97, "lowest_sound_speed_in_any_direction_in_km/s": 5.16, "acoustic_impedance_of_a_polycrystal_in_MRayl": 38.5, "Debye_temperature_from_the_elastic_constants_in_K": 762, "least_lattice_thermal_conductivity_at_300_K_by_Cahill's_model_in_W/(m_K)": 1.43, "lattice_thermal_conductivity_at_300_K_by_Slack's_formula_in_W/(m_K)": null}, "structure": {"cell": {"a": 2.976, "c": 13.618}, "sites": [["Ti", "4f", "1/3", "2/3", 0.5855], ["Al", "2c", "1/3", "2/3", 0.25], ["N", "2a", 0, 0, 0]], "relaxed_in": "r²SCAN", "starting_structure": "a calculated one from the Materials Project"}, "notes_on_the_results": {"notes": ["Sound, from the elastic constants by VASP's r²SCAN: in a polycrystal 8.86 km/s lengthwise and 5.47 in shear, from a bulk modulus of 168 GPa, a shear modulus of 130 GPa and a density of 4.35 g/cm³. Its acoustic impedance is 38.5 MRayl.", "The three waves' speeds in km/s are 8.84, 5.62 and 5.54 along a; 8.46, 5.62 and 5.62 along c. Over all directions they range from 5.16 to 8.97.", "Debye temperature: 762 K, from a mean speed of 6.03 km/s, which is over the single crystal's directions and weights the slowest waves most.", "Cahill's model gives 1.43 W/(m K) at 300 K for the conductivity that its lattice would have as a glass, which is roughly the least that it could have.", "In r²SCAN it is a metal, whose electrons carry and scatter heat, so Slack's estimate is left out."]}, "run_times": {"this_calculation": ["The learned potential PET-OMat, finite-difference Hessian to precondition DFT's relaxation, 4 runs (8 atoms): 13 to 14 s each on 4 vCPUs (AMD EPYC), summing to 54 s.", "VASP, r²SCAN relaxation in a fixed cell for the elastic constants, 2 runs (8 atoms, 2,645 k-points, 3 steps): 9.4 to 10 min each on 16 vCPUs.", "VASP, r²SCAN relaxation in a fixed cell for the elastic constants, 2 runs (8 atoms, 2,645 k-points, 3 steps): 19 to 26 min each on 32 vCPUs.", "Together these used 29 vCPU-hours."]}}